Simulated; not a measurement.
{"material": "A free film of β (C2/m) Ga2O3 with (001) faces, 6 layers of cations thick, in a 2×1 cell, at its crystal's own lattice, with 2 × (HCl taken up) on each face of the cell", "series": ["A free film of β (C2/m) Ga2O3 with (001) faces, 6 layers of cations thick, in a 2×1 cell, at its crystal's own lattice, with both faces ended alike. What changes is the ending."], "method": "Plane-wave PAW DFT in VASP 6.6.1, with static nuclei and a 600 eV cutoff, on a neutral periodic film of Ga24O36Cl4H4 with 14 Å of vacuum and a dipole correction. It was cut from the crystal's r²SCAN+rVV10 structure (indexed on a cell of 12.246, 3.042 and 5.813 Å at 90.0°, 103.8° and 90.0°), with a face of 6.084 × 6.309 Å at 76.0°. Energies are on a 3×3 k-mesh. Levels are on a 3×4 one with Γ, which can miss a band's edge, and so are HSE06's energies, as differences from r²SCAN+rVV10's. One-shot HSE06 is HSE06's energy and levels on r²SCAN+rVV10's orbitals, without self-consistency. There is no vibrational energy, substrate or electrode. The learned potential PET-MAD, with an electrostatic term of ours, relaxed 660 arrangements of a face on 2 cuts of the crystal, with the inside held, and then 23 whole films. With its steps, r²SCAN+rVV10 relaxed 1 structure. No larger cell was searched, and no other phase unless the film fell into it. Its cations were cut only as they can be in the face's smallest cell. Every atom was free, with no symmetry. The other functionals' values are single points on that structure and on its crystal's. By our own marks, a film keeps its phase if at most a twentieth of its middle layers' bonds break, as few are new, and as vectors they lie within 0.35 Å of the crystal's on average. A bond that moves by over 1.2 Å counts as broken.", "known_errors": ["We have no measured energy for this sort of ending.", "The crystals' ionisation energies in HSE06, one-shot or self-consistent, against 9 from photoemission on oxides and GaN: 7% off on average (our mark is 10%), and 3 are too large in size; the changes between them are 71% off (mark 50%), and 24 of 27 go the right way. This missed our marks.", "A search with twice the effort, from another seed, found a lower form, by over 0.02 J/m², in 3 of 34 films with an ending or moved ions that keep their phase. The largest gain was 0.09 J/m², or 8% of their mean surface energy.", "The records give the forms so found, but a film with no such start may have missed as much.", "With hydrogen on the faces, the levels depend on which of several nearly tied arrangements is lowest. In 33 of our first 94 watered films with several forms, those within 0.1 eV of each other differed by over 0.5 eV in the vacuum's step, and by up to 1.9 eV, or 30% of an ionisation energy.", "In PBEsol, Quantum ESPRESSO's energies for each area differ from VASP's by 1.1% on average, in 82 of our bare films.", "On average over the 11 of our bare Ga2O3 films that had both, one-shot HSE06 differs from self-consistent HSE06 by 0.3% in the energy for each area, +0.09 eV (+1.2%) in the ionisation energy and +0.02 eV (+0.5%) in the gap."], "thickness_at_the_crystal's_density_nm": 1.69, "r²SCAN+rVV10_phase": "Of the 52 bonds that its middle has as cut, it has broken 0, and it has made 0 new. As vectors they lie 0.01 Å from the crystal's. The coordination there is 4.9. So it keeps its phase.", "energies": {"about": "The film's energy over that of its crystal and the gases, for the area of its two faces, so it's their mean. The cell takes up 4 HCl, as free molecules at 0 K.", "surface_energy_J_per_m2": {"r²SCAN+rVV10": -0.35, "r²SCAN": -0.394, "PBEsol": -0.449, "LDA": -0.611, "one-shot HSE06": -0.403}, "the_compound's_usual_phase": "β (C2/m)", "the_film's_energy_over_that_phase's_crystal_and_the_gases_meV_per_cation": {"r²SCAN+rVV10": -67.8, "r²SCAN": -76.3, "PBEsol": -87.1, "LDA": -118.5, "one-shot HSE06": -78.1}, "coverage": "5.37 × (HCl taken up) per nm²", "energy_of_the_change_from_the_bare_film_eV": {"for": "each (HCl taken up)", "r²SCAN+rVV10": -2.259, "r²SCAN": -2.039, "PBEsol": -1.954, "LDA": -2.394, "one-shot HSE06": -1.827, "methods_agree_on_the_sign": "yes"}}, "r²SCAN+rVV10_stress": {"about": "The film's stress beyond its crystal's, as the mean of its two faces. It's positive where a face would shrink, and x is along the cell's first axis.", "surface_stress_N_per_m": {"xx": -3.51, "yy": -1.02, "xy": 0.0}}, "levels_eV": {"the_top's_vacuum_over_the_bottom's": {"r²SCAN+rVV10": 0.0, "r²SCAN": 0.0, "PBEsol": 0.0, "LDA": 0.0}, "about_the_edges": "Against the vacuum beside each face. The film's own edges are its last filled and first empty levels, wherever in the film they lie. The crystal's edges are those of the bulk, placed by the mean potential at the middle layers' cations, so they leave out surface states and confinement.", "the_film's_own_edges": {"r²SCAN+rVV10": {"top": {"ionisation_energy": 6.73, "electron_affinity": 4.86}, "bottom": {"ionisation_energy": 6.73, "electron_affinity": 4.86}, "gap": 1.87}, "one-shot HSE06": {"top": {"ionisation_energy": 7.38, "electron_affinity": 4.54}, "bottom": {"ionisation_energy": 7.39, "electron_affinity": 4.54}, "gap": 2.85}}, "the_crystal's_edges": {"r²SCAN+rVV10": {"top": {"ionisation_energy": 8.11, "electron_affinity": 5.17}, "bottom": {"ionisation_energy": 8.11, "electron_affinity": 5.17}, "gap": 2.94}, "one-shot HSE06": {"top": {"ionisation_energy": 8.95, "electron_affinity": 4.84}, "bottom": {"ionisation_energy": 8.96, "electron_affinity": 4.84}, "gap": 4.12}}, "change_in_the_crystal's_ionisation_energy_from_the_bare_film_as_the_faces'_mean": {"r²SCAN+rVV10": -0.36, "one-shot HSE06": -0.36, "methods_agree_on_the_sign": "yes"}, "a_triplet's_energy_over_this_state_in_r²SCAN+rVV10": "about 3.8. "}, "r²SCAN+rVV10_structure": {"about": "Coordinations are Hoppe's effective ones, with their weighted bond lengths. An anion's charge is Bader's, with its hydrogens'. A face's anions are those down to 1.2 Å under its outer layer of cations.", "space_group_within_0.05_A": "C2/m", "its_cut_leaves_two_like_faces": true, "the_crystal": {"coordination": 4.9, "bond_A": 1.931, "bader_charge_e": 1.95, "anions": ["8 O on 3 cations at 1.89 Å, -1.30 e", "4 O on 4 cations at 2.01 Å, -1.31 e"]}, "layers_of_cations_from_the_top": {"coordination": [4.8, 4.9, 4.9, 4.9, 4.9, 4.8], "bond_A": [1.963, 1.931, 1.931, 1.931, 1.931, 1.963], "bader_charge_e": [1.92, 1.96, 1.96, 1.96, 1.95, 1.92]}, "spacings_between_them_A": [2.709, 2.929, 2.713, 2.93, 2.71], "their_changes_from_the_crystal's_percent": [-0.2, -0.1, 0.0, -0.1, -0.2], "each_face's_anions_and_any_foreign_ones_inside": {"top": ["2 Cl on 1 cation at 2.16 Å, -0.58 e", "2 O on 3 cations at 1.86 Å, -1.29 e", "2 O on 4 cations at 2.01 Å, -1.31 e", "2 OH on 2 cations at 1.92 Å, -0.66 e"], "bottom": ["2 Cl on 1 cation at 2.16 Å, -0.58 e", "2 O on 3 cations at 1.86 Å, -1.29 e", "2 O on 4 cations at 2.01 Å, -1.31 e", "2 OH on 2 cations at 1.92 Å, -0.66 e"]}, "cell_A": [[6.084, 0.0, 0.0], [1.521, 6.123, 0.0], [0.0, 0.0, 32.7]], "fractional_positions": {"Cl": "0.6927 0.2372 0.7860; 0.1927 0.2372 0.7860; 0.1906 0.2457 0.2140; 0.6906 0.2458 0.2140", "H": "0.5121 0.9595 0.7622; 0.0121 0.9595 0.7622; 0.3712 0.5236 0.2378; 0.8713 0.5236 0.2378", "O": "0.0372 0.8589 0.7393; 0.5372 0.8589 0.7393; 0.8735 0.5141 0.7135; 0.3735 0.5141 0.7135; 0.7182 0.1349 0.6839; 0.2182 0.1349 0.6839; 0.0522 0.7985 0.6616; 0.5522 0.7985 0.6616; 0.8972 0.4190 0.6300; 0.3972 0.4190 0.6300; 0.7399 0.0477 0.6054; 0.2399 0.0477 0.6054; 0.0866 0.6614 0.5672; 0.5866 0.6614 0.5672; 0.9296 0.2890 0.5423; 0.4296 0.2890 0.5423; 0.7745 0.9095 0.5108; 0.2745 0.9095 0.5108; 0.1086 0.5731 0.4892; 0.6086 0.5731 0.4892; 0.9535 0.1936 0.4578; 0.4535 0.1936 0.4578; 0.7965 0.8213 0.4328; 0.2965 0.8213 0.4328; 0.1432 0.4351 0.3946; 0.6432 0.4351 0.3946; 0.4861 0.0640 0.3700; 0.9861 0.0640 0.3700; 0.3310 0.6846 0.3384; 0.8310 0.6846 0.3384; 0.1650 0.3482 0.3162; 0.6650 0.3482 0.3162; 0.5097 0.9691 0.2865; 0.0097 0.9691 0.2865; 0.3461 0.6241 0.2607; 0.8462 0.6241 0.2607", "Ga": "0.6627 0.3576 0.7240; 0.1627 0.3576 0.7240; 0.7958 0.8245 0.7039; 0.2958 0.8245 0.7039; 0.9748 0.1083 0.6409; 0.4748 0.1083 0.6409; 0.1065 0.5819 0.6213; 0.6065 0.5819 0.6213; 0.7203 0.1259 0.5512; 0.2203 0.1259 0.5512; 0.8518 0.6005 0.5319; 0.3518 0.6005 0.5319; 0.0313 0.8820 0.4682; 0.5313 0.8820 0.4682; 0.1628 0.3567 0.4489; 0.6628 0.3567 0.4489; 0.2768 0.9011 0.3787; 0.7768 0.9011 0.3787; 0.9084 0.3747 0.3592; 0.4084 0.3747 0.3592; 0.0875 0.6588 0.2961; 0.5875 0.6588 0.2961; 0.2205 0.1256 0.2760; 0.7205 0.1256 0.2760"}}, "notes_on_the_results": {"doubts": ["The bare film that its change counts from lies on another cut of the crystal, so that change includes rearranging the film from one cut to the other."]}, "run_times": ["a crystal's r²SCAN+rVV10 relaxation in VASP, with steps from PET-MAD (10 atoms): 616 s on 16 vCPUs (AMD EPYC).", "a search of the faces with the learned potential PET-MAD, 7 runs (30 to 68 atoms): 89 to 302 s each on 16 vCPUs (AMD EPYC).", "a film's r²SCAN+rVV10 relaxation in VASP, with steps from PET-MAD, 4 runs (30 atoms): 316 to 774 s each on 16 vCPUs (AMD EPYC, Intel Xeon).", "a film's r²SCAN+rVV10 relaxation in VASP, with steps from PET-MAD (68 atoms): 1,036 s on 32 vCPUs (Intel Xeon).", "relaxations with the learned potential PET-MAD, 5 runs (30 to 68 atoms): 16 to 49 s each on 8 vCPUs (AMD EPYC, Intel Xeon).", "a film's single points in VASP, in r²SCAN+rVV10, r²SCAN, PBEsol and the LDA, with Bader's charges by critic2 (68 atoms): 1,353 s on 32 vCPUs (AMD EPYC).", "a film's r²SCAN+rVV10 single point in VASP, as a triplet (68 atoms): 1,149 s on 32 vCPUs (AMD EPYC).", "a film's one-shot HSE06 single point in VASP, after one in r²SCAN+rVV10 (68 atoms): 2,048 s on 32 vCPUs (AMD EPYC).", "a crystal's single points in VASP, in r²SCAN+rVV10, r²SCAN, PBEsol and the LDA, with Bader's charges by critic2, 2 runs (10 to 20 atoms): 281 to 655 s each on 16 vCPUs (AMD EPYC, Intel Xeon).", "a crystal's one-shot HSE06 single point in VASP, after one in r²SCAN+rVV10, 3 runs (10 to 20 atoms): 401 to 800 s each on 16 vCPUs (AMD EPYC).", "a film's single points in VASP, in r²SCAN+rVV10, r²SCAN, PBEsol and the LDA, with Bader's charges by critic2 (30 atoms): 1,220 s on 16 vCPUs (Intel Xeon).", "a film's one-shot HSE06 single point in VASP, after one in r²SCAN+rVV10 (30 atoms): 635 s on 16 vCPUs (AMD EPYC).", "a crystal's single points in VASP, in r²SCAN+rVV10, r²SCAN, PBEsol and the LDA, with Bader's charges by critic2 (10 atoms): 252 s on 8 vCPUs (AMD EPYC).", "a molecule's r²SCAN+rVV10 relaxation in VASP, and its single points in the other functionals (2 atoms): 239 s on 16 vCPUs (AMD EPYC)."]}